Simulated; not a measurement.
{"formula": "Y6RuO12", "space_group": "R-3", "property": "electric field gradients and quadrupole couplings", "method": {"name": "r²SCAN", "program": "dft", "known_error": "In our tests on 74 crystals, none a known magnet or with a U, 83 quadrupole couplings lay typically 10% from the measured ones, but small ones can be far off, and in four salts with nearly degenerate d orbitals Fe's Mössbauer splittings were mostly 1.6 to 3 times too large."}, "notes": ["The gradients are for atoms at rest. Vzz is the tensor's principal value of largest size. A coupling is the size of eQVzz/h, for the isotope's tabulated quadrupole moment Q (Stone, IAEA, INDC(NDS)-0833, 2021). A site's number counts its element's sites in the structure's order.", "The remaining notes are on the crystal's structure and ground state.", "r²SCAN can choose the wrong magnetic order, or give one to a crystal that really has none."], "caution": "Some of these results are doubtful; see the notes after them.", "values": {"sites": {"Y": {"Vzz_1e21_V_per_m2": -13.9, "asymmetry": 0.52}, "Ru": {"Vzz_1e21_V_per_m2": -9.67, "asymmetry": 0.6, "isotope": "101Ru", "quadrupole_coupling_size_MHz": 108, "highest_NQR_line_MHz": 30.4}, "O1": {"Vzz_1e21_V_per_m2": 2.66, "asymmetry": 0.99, "isotope": "17O", "quadrupole_coupling_size_MHz": 1.65, "highest_NQR_line_MHz": 0.437}, "O2": {"Vzz_1e21_V_per_m2": 6.54, "asymmetry": 0.11, "isotope": "17O", "quadrupole_coupling_size_MHz": 4.05, "highest_NQR_line_MHz": 1.21}}}, "structure": {"cell": {"a": 9.736, "c": 9.324}, "sites": [["Y", "18f", 0.0433, 0.2555, 0.6446], ["Ru", "3a", 0, 0, 0], ["O", "18f", 0.0328, 0.2241, 0.401], ["O", "18f", 0.0406, 0.1848, 0.889]], "relaxed_in": "r²SCAN", "starting_structure": "a calculated one from the Alexandria database"}, "ground_state": {"method": "r²SCAN", "program": "dft", "energy_above_hull_meV_per_atom": 14, "magnetic_order": "ferromagnetic", "kind_of_order_is_decided_in_this_method": false}, "notes_on_the_results": {"notes": ["By Löwdin's projections, O1's p orbital along the axis of Vzz holds 1.65 electrons, and the two across it 1.68 each on average; O2's p orbital along the axis of Vzz holds 1.55 electrons, and the two across it 1.71 each on average. These counts move charge from anions to cations, so they compare only between sites with like neighbours, and to about 0.03 electron. So small an imbalance says little about the gradient.", "The gradients are those of the magnetic state, whose order, uneven filling of the orbitals or slight distortion can give a site a gradient or an asymmetry that the structure's symmetry forbids. Where it makes a site's atoms differ, the largest is given. Vzz runs from ±2.46 to 2.66 at O1, from −4.77 to +6.54 at O2 and from −13.9 to −12.6 at Y. An NQR line leaves out the hyperfine field of that order, which would split it.", "Where the asymmetry is near 1, Vzz's sign and axis say little.", "The remaining notes are on the crystal's structure and ground state.", "The magnetic order is undecided, since the lowest states are too close to rank with confidence.", "A distortion to a lower symmetry strains the crystal by up to 0.7% and shifts atoms by up to 0.04 Å, which is averaged out in the structure that is given.", "Without a U, the gap in r²SCAN of a compound with moments on an open d shell can be several times too narrow.", "The ground state leaves out spin–orbit coupling, which is strong on Ru, and can change or remove the moments, and with them the order and any gap."]}, "run_times": {"this_property": ["r²SCAN single point with electric field gradients, 2 runs (19 atoms, spin-polarised): 62 s (392 k-points) and 4.9 min (840 k-points) on 16 vCPUs (AMD EPYC).", "r²SCAN single point (19 atoms, 392 k-points, spin-polarised): 2.5 min on 16 vCPUs (AMD EPYC).", "Together these used 2.2 vCPU-hours."]}}